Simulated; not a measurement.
{"formula": "Zr4NiRu3", "space_group": "Pmmm", "property": "relaxed structure and formation energy", "method": {"name": "r²SCAN", "program": "dft", "known_error": "On magnetic metals in our tests, it missed measured formation enthalpies by 0.08 eV per atom and volumes by 2% on average. Its competing phases and elements may have used any of our builds. Put on one zero, their energies agreed within 0.13 meV per atom in nine of ten, but about one magnetic run in fifty ended in another state."}, "notes": ["A learned potential took the relaxation's first steps, and DFT finished it. No distortion of lower symmetry was looked for, except any that an order of spins or orbitals brings, so the crystal may be unstable against one.", "The hull is built from a list of measured and predicted phases of these elements, in the same method. Most of those were relaxed by a learned potential and then loosely by DFT, which in a few left the potential's cell as it was.", "In our tests the cohesive energies of 22 transition metals missed by 0.4 eV per atom on average, and a compound carries its elements' errors in proportion.", "The states at the Fermi level are averaged over about 0.1 eV.", "A label such as Zr1 counts that element's sites, in the structure's order.", "The formation energy is relative to ω-Zr (lower in r²SCAN than its usual form), ferromagnetic fcc Ni and hcp Ru.", "Our list of phases has no other structure of this formula, so none was compared.", "r²SCAN can give a metal moments that are too large, or that the real one lacks, and can choose the wrong order."], "values": {"formation_energy_eV_per_atom": -0.604, "energy_above_hull_meV_per_atom": 50, "cohesive_energy_eV_per_atom": 6.39, "band_gap_eV": 0.0, "states_at_fermi_level_per_eV_per_atom": 0.36, "unenhanced_sommerfeld_coefficient_mJ_per_K2_per_mol_of_atoms": 0.85, "density_g_per_cm3": 8.8, "volume_Å3_per_atom": 17.14, "magnetic_order": "antiferromagnetic", "kind_of_order_is_decided_in_this_method": true, "net_moment_μB_per_formula_unit": 0.0, "dimensions_of_bonding": 3, "is_polar": false, "nearest_neighbours_Å": {"Zr–Ni": 2.79, "Zr–Ru": 2.81}, "neighbours": {"Zr1": "4 Ru at 2.81 Å, 4 Ni at 2.81 Å and 6 Zr (4 at 3.23 and 2 at 3.25 Å)", "Zr2": "8 Ru (4 at 2.81 and 4 at 2.82 Å) and 6 Zr (2 at 3.25 and 4 at 3.26 Å)", "Zr3": "2 Ni at 2.79 Å, 6 Ru (4 at 2.81 and 2 at 2.83 Å) and 6 Zr (2 at 3.23, 2 at 3.25 and 2 at 3.26 Å)", "Ni": "8 Zr (4 at 2.79 and 4 at 2.81 Å), 4 Ru at 3.24 Å and 2 Ni at 3.25 Å", "Ru1": "8 Zr (4 at 2.81 and 4 at 2.83 Å) and 6 Ru at 3.25 Å", "Ru2": "8 Zr (6 at 2.81 and 2 at 2.82 Å), 2 Ni at 3.24 Å and 4 Ru at 3.25 Å"}, "lowest_mixture_of_other_formulas": [{"formula": "ZrRu", "space_group": "Pm-3m", "share_of_atoms": 0.75, "formation_energy_eV_per_atom": -0.72, "structure_is_from": "the Materials Project"}, {"formula": "ZrNi", "space_group": "Cmcm", "share_of_atoms": 0.25, "formation_energy_eV_per_atom": -0.456, "structure_is_from": "the Materials Project"}], "energy_above_that_mixture_meV_per_atom": 50}, "structure": {"cell": {"a": 3.251, "b": 4.592, "c": 9.183}, "sites": [["Zr", "1a", 0, 0, 0], ["Zr", "1c", 0, 0, 0.5], ["Zr", "2r", 0, 0.5, 0.2474], ["Ni", "1f", 0.5, 0.5, 0], ["Ru", "1h", 0.5, 0.5, 0.5], ["Ru", "2s", 0.5, 0, 0.2491]], "relaxed_in": "r²SCAN", "before_relaxation": {"source": "a calculated one from the Alexandria database", "space_group": "Pmmm", "cell": {"a": 3.247, "b": 4.636, "c": 9.271}, "sites": [["Zr", "1a", 0, 0, 0], ["Zr", "1c", 0, 0, 0.5], ["Zr", "2r", 0, 0.5, 0.2474], ["Ni", "1f", 0.5, 0.5, 0], ["Ru", "1h", 0.5, 0.5, 0.5], ["Ru", "2s", 0.5, 0, 0.2494]]}}, "run_times": {"relaxation_and_ground_state": ["The learned potential PET-OMat, first guess at the structure, which DFT may not use (8 atoms): 9 s on 4 vCPUs (AMD EPYC).", "r²SCAN single point, 8 runs (8 atoms): from 9 s (240 k-points, light settings) to 19 s (270 k-points, spin-polarised, light settings) on 4 vCPUs (AMD EPYC), summing to 2.1 min.", "r²SCAN single point, 11 runs (spin-polarised): from 12 s (16 atoms, 144 k-points, light settings) to 38 s (32 atoms, 60 k-points, light settings) on 16 vCPUs (AMD EPYC), summing to 3.6 min.", "r²SCAN relaxation, 3 runs (spin-polarised): from 15 s (8 atoms, 288 k-points, 5 steps) to 38 s (16 atoms, 320 k-points, 4 steps) on 16 vCPUs (AMD EPYC), summing to 84 s.", "r²SCAN single point with band energies (16 atoms, 320 k-points, bands at 147 k-points, spin-polarised): 84 s on 16 vCPUs (AMD EPYC).", "Together these used 1.9 vCPU-hours."]}}